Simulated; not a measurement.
{"formula": "CsK(OH)I", "space_group": "P2_1/m", "property": "electric field gradients and quadrupole couplings", "method": {"name": "r²SCAN+rVV10", "program": "dft", "known_error": "In our tests on 74 crystals, 83 quadrupole couplings of various elements lay typically 10% from the measured ones, and within 25% four times in five, though small ones can be far off."}, "notes": ["The gradients are for atoms at rest. Vzz is the tensor's principal value of largest size. A coupling is the size of eQVzz/h, for the isotope's tabulated quadrupole moment Q (Stone, IAEA, INDC(NDS)-0833, 2021).", "Spin–orbit coupling is left out, which can move the gradients at and beside I. In our tests it moved some heavy elements' by next to nothing, and Bi's in Bi₂Se₃ by over half.", "Our tests had no ²H. Where water or a CH₃, NH₃ or NH₄ group turns, a measured coupling is an average, and can be far smaller.", "The remaining notes are on the crystal's structure and ground state.", "The gap in r²SCAN+rVV10 is typically 20 to 30% too narrow, by our tests.", "With spin–orbit coupling a gap in r²SCAN+rVV10 is usually too narrow, so it needn't be nearer the real one than the gap without."], "values": {"sites": {"Cs": {"Vzz_1e21_V_per_m2": 6.24, "asymmetry": 0.41, "isotope": "133Cs", "quadrupole_coupling_size_MHz": 0.518, "highest_NQR_line_MHz": 0.109}, "K": {"Vzz_1e21_V_per_m2": 1.25, "asymmetry": 0.02, "isotope": "39K", "quadrupole_coupling_size_MHz": 1.83, "highest_NQR_line_MHz": 0.914}, "O": {"Vzz_1e21_V_per_m2": 14.2, "asymmetry": 0.03, "isotope": "17O", "quadrupole_coupling_size_MHz": 8.78, "highest_NQR_line_MHz": 2.63}, "H": {"Vzz_1e21_V_per_m2": 4.55, "asymmetry": 0.0, "isotope": "2H", "quadrupole_coupling_size_MHz": 0.314, "highest_NQR_line_MHz": 0.236}, "I": {"Vzz_1e21_V_per_m2": -5.56, "asymmetry": 0.1, "Vzz_axis": "along b", "isotope": "127I", "quadrupole_coupling_size_MHz": 92.5, "highest_NQR_line_MHz": 27.7}}}, "structure": {"cell": {"a": 7.391, "b": 4.462, "c": 9.351, "beta": 108.88}, "sites": [["Cs", "2e", 0.2006, 0.25, 0.3758], ["K", "2e", 0.1911, 0.25, 0.9739], ["O", "2e", 0.8277, 0.25, 0.8496], ["H", "2e", 0.6899, 0.25, 0.821], ["I", "2e", 0.6578, 0.25, 0.2652]], "relaxed_in": "r²SCAN+rVV10", "starting_structure": "a calculated one from the Open Quantum Materials Database"}, "ground_state": {"method": "r²SCAN+rVV10", "program": "dft", "energy_above_hull_meV_per_atom": 40, "magnetic_order": "none"}, "notes_on_the_results": {"notes": ["By Löwdin's projections, I's p orbital along the axis of Vzz holds 1.87 electrons, and the two across it 1.82 each on average. These counts move charge from anions to cations, so they compare only between sites with like neighbours, and to about 0.03 electron. In our tests an imbalance of under 0.2 electron followed the gradient poorly."]}, "run_times": {"this_property": ["r²SCAN+rVV10 single point with electric field gradients (10 atoms, 140 k-points): 9 s on 16 vCPUs (Intel Xeon).", "r²SCAN+rVV10 single point (10 atoms, 140 k-points): 9 s on 16 vCPUs (Intel Xeon).", "Together these used 4.8 vCPU-minutes."]}}